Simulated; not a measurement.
{"formula": "NaCaIrH6", "space_group": "F-43m", "property": "Seebeck coefficient against doping and temperature", "of": {"carriers": "holes"}, "method": {"name": "Boltzmann equation at a constant relaxation time, on r²SCAN's bands with spin–orbit coupling", "program": "The DFT code and BoltzTraP2 26.3.1", "known_error": "In our only tests with gaps over 1 eV in r²SCAN, on three oxides and TiCoSb, whose gaps reach 2.2 eV, it fell short of all 14 measured coefficients, typically by a third."}, "notes": ["BoltzTraP2 interpolated the bands from 61 k-points that symmetry leaves distinct, and misses further points near the edges by about 1 meV.", "Each mass is that of one parabolic band with as many holes and the same conductivity or Seebeck coefficient.", "While one sign of carrier conducts, the coefficient depends on how the relaxation time changes with energy, and not on its length. The second set of values has scattering in proportion to the density of states, which in doped crystals missed measurements by more, nearly always falling short, and sometimes had the wrong sign.", "Doping only moves the Fermi level in the static crystal's bands, which is crude at 10²¹ per cm³. Phonon drag and polarons are left out, and whether the crystal can be so doped or so heated isn't calculated.", "The remaining notes are on the crystal's structure and ground state.", "The gap in r²SCAN is typically 20 to 30% too narrow, by our tests.", "With spin–orbit coupling a gap in r²SCAN is usually too narrow, so it needn't be nearer the real one than the gap without."], "caution": "Some of these results are doubtful; see the notes after them.", "structure": {"cell": {"a": 7.175}, "sites": [["Na", "4a", 0, 0, 0], ["Ca", "4b", 0.5, 0.5, 0.5], ["Ir", "4c", 0.25, 0.25, 0.25], ["H", "24g", 0.0177, 0.25, 0.25]], "relaxed_in": "r²SCAN", "starting_structure": "a calculated one from the Materials Project"}, "values": {"net_doping_per_cm3": [1e+18, 1e+19, 1e+20, 1e+21], "seebeck_coefficient_microvolt_per_K": {"300 K": [847, 649, 450, 250], "600 K": [860, 662, 463, 262], "900 K": [865, 667, 469, 267]}, "seebeck_coefficient_with_scattering_by_density_of_states_microvolt_per_K": {"300 K": [842, 644, 445, 245], "600 K": [863, 665, 466, 265], "900 K": [877, 680, 482, 282]}, "conductivity_over_relaxation_time_1e18_per_ohm_m_s": {"300 K": [0.001, 0.01, 0.1, 1.0], "600 K": [0.00065, 0.0065, 0.065, 0.63], "900 K": [0.00047, 0.0047, 0.046, 0.45]}, "fermi_level_below_the_valence_band_top_eV": {"300 K": [-0.22, -0.16, -0.1, -0.03], "600 K": [-0.46, -0.35, -0.23, -0.1], "900 K": [-0.72, -0.54, -0.36, -0.18]}, "conductivity_mass_in_electron_masses": {"300 K": [27, 27, 27, 28], "600 K": [43, 43, 43, 45], "900 K": [61, 61, 61, 63]}, "seebeck_mass_in_electron_masses": {"300 K": [15, 15, 15, 15], "600 K": [8.6, 8.6, 8.5, 8.1], "900 K": [5.9, 6.0, 5.9, 5.6]}, "highest_power_factor_over_relaxation_time_1e10_W_per_m_K2_s": {"300 K": 6.2, "600 K": 4.3, "900 K": 3.2}, "doping_at_that_power_factor_per_cm3": {"300 K": 1e+21, "600 K": 1e+21, "900 K": 1e+21}, "seebeck_coefficient_at_that_power_factor_microvolt_per_K": {"300 K": 250, "600 K": 262, "900 K": 267}, "gap_of_these_bands_eV": 3.51}, "ground_state": {"method": "r²SCAN", "program": "dft", "energy_above_hull_meV_per_atom": 0, "magnetic_order": "none"}, "notes_on_the_results": {"notes": ["The holes are so heavy that they may hop rather than move in bands, which the calculation assumes.", "The bands have a gap of 3.51 eV, against a gap of 3.83 eV without spin–orbit coupling.", "Within 0.3 eV of their top, the valence bands have maxima at W (one valley, in one spin–orbit branch) and at W (one valley, in one spin–orbit branch, 0.04 eV lower). Valleys with a barrier of under 15 meV between them count as one. Where the coupling parts the spins, a valley that is named for a point may lie beside it.", "The highest power factor is sought among the dopings of 10¹⁷ to 10²¹ per cm³ that give the coefficient the carriers' own sign, and leave the Fermi level within 0.5 eV of the gap. At 300, 600 and 900 K it is still rising at one of those limits."]}, "run_times": {"this_property": ["r²SCAN+SOC single point with band energies, 2 runs (9 atoms, 5×5×5 k-mesh): 16 s (bands at 21 k-points) and 17 s (bands at 22 k-points) on 4 vCPUs (Intel Xeon).", "r²SCAN+SOC single point with band energies (9 atoms, 5×5×5 k-mesh, bands at 54 k-points): 10 s on 16 vCPUs (Intel Xeon).", "BoltzTraP2, band interpolation and Boltzmann transport (9 atoms, 12 bands, 61 irreducible k-points): 10 s on 4 vCPUs (AMD EPYC).", "BoltzTraP2, band interpolation and search for valleys (9 atoms, 12 bands, 61 irreducible k-points): 4 s on 4 vCPUs (AMD EPYC).", "Together these used 5.8 vCPU-minutes."]}}